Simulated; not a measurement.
{"formula": "LiPuBr6", "space_group": "C2/m", "property": "refractive index and optical absorption", "method": {"name": "r²SCAN+rVV10 by independent particles, moved to HSE06's gap, without excitons, local fields, phonons or spin–orbit coupling", "program": "dft", "known_error": "We have no test on magnets, and in our tests on 54 other crystals with direct gaps over 1.2 eV, it missed the refractive index measured below the gap by 3% on average."}, "notes": ["In a magnet one shift for all transitions is crude, and those within an ion's own shell, which colour many such crystals, are missing. Local fields would lower the index and the absorption most for light polarised perpendicular to its layers. In our tests on four layered semiconductors, that index less the one within the layers was 0.2 to 0.6 too high, so a large birefringence may be half the real one, and a small one many times too small or of the wrong sign. With Pu, spin–orbit coupling could lower the edge by anything from almost nothing to about 1.2 eV, and no value from this spectrum is corrected for that. If p, d or f levels of Pu form a band edge, spin–orbit coupling mixes them, which can brighten a weak or forbidden transition, though not one that parity forbids, and can shrink the spread between polarisations. r²SCAN+rVV10 misplaces the f levels of Pu, so the transitions from or to them are unreliable.", "Spin–orbit coupling, which is left out, splits a partly filled f shell, and may change the gap and this spectrum markedly.", "The onsets share the error of HSE06's gap. We have no test on such magnets, and in our tests on four magnetic dioxides of actinides HSE06 missed the measured gap by 0.3 eV on average.", "The remaining notes are on the crystal's structure and ground state.", "A partly filled 5f shell has several states in r²SCAN, and a calculation can end in one that is up to 0.1 eV per atom above the lowest, with another gap and another ranking of the magnetic orders.", "r²SCAN puts the filled 5f levels of plutonium too high and the empty ones too low, so the real gap may be much wider than r²SCAN's, as it was by 1.5 to 2 eV in our tests of three dioxides.", "r²SCAN+rVV10 can choose the wrong magnetic order, or give one to a crystal that really has none."], "caution": "Some of these results are doubtful; see the notes after them.", "structure": {"cell": {"a": 6.747, "b": 11.501, "c": 6.71, "beta": 110.48}, "sites": [["Li", "2a", 0, 0, 0], ["Pu", "2d", 0, 0.5, 0.5], ["Br", "4i", 0.2577, 0, 0.7381], ["Br", "8j", 0.2501, 0.1624, 0.2453]], "relaxed_in": "r²SCAN+rVV10", "starting_structure": "a calculated one from the Alexandria database"}, "values": {"refractive_index_at_long_wavelengths": 2.29, "electronic_permittivity": 5.23, "refractive_index_at_589_nm": 2.2, "refractive_index_at_589_nm_by_polarisation": {"at 23° from c": 1.95, "at 28° from b": 2.28, "at 43° from a": 2.35}, "birefringence_at_long_wavelengths": 0.117, "birefringence_at_589_nm": 0.401, "abbe_number": null, "onset_of_direct_absorption_at_1_per_μm_eV": 1.48, "onset_above_band_gap_eV": 0.16, "onset_of_direct_absorption_at_10_per_μm_eV": 1.66, "direct_absorption_at_589_nm_per_μm": 9.0, "efficiency_of_an_ideal_solar_cell_0.5_μm_thick_by_direct_absorption_percent": 28.4}, "ground_state": {"method": "r²SCAN+rVV10", "program": "dft", "energy_above_hull_meV_per_atom": 84, "magnetic_order": "antiferromagnetic"}, "notes_on_the_results": {"notes": ["Every transition is moved up by 0.62 eV, which makes the least direct gap 1.38 eV, as in HSE06. The band gap in HSE06 is 1.32 eV, and without phonons nothing is absorbed between the two.", "The transition across r²SCAN+rVV10's least direct gap is forbidden or nearly so: its Kane energy 2|p|²/m is under 0.01 eV. No transition at that point up to 3.0 eV higher has a mean Kane energy of 1 eV.", "Some polarisation reaches 1 per μm at 1.44 eV, and at 1.53 eV all of them do, a spread of 0.09 eV. The first polarisation lies at 18° from b and the last at 11° from a, 86° apart.", "Up to 8 eV, the mean ε₂, smoothed by 0.1 eV, has 5 peaks, of which the lowest in energy and the most prominent are 3.9 at 1.8 eV, 3.5 at 3.7 eV, 4.4 at 6.0 eV and 2.7 at 7.1 eV.", "Light of 589 nm lies above the direct gap, so the index there is the real part of a complex one, which we haven't tested and which can change fast with the wavelength. The mean index rises by 0.2310 from 656 to 486 nm, for an Abbe number of 5.2, which doesn't count, since the crystal absorbs at or near those wavelengths.", "Sunlight (AM1.5G) offers 35.4 mA/cm² above the band gap of 1.32 eV, of which a film 500 nm thick on a mirror, with no reflection at its front, absorbs 30.3 by direct transitions. With only the radiative loss of a perfect absorber with that gap, a film's efficiency would be 28.4%.", "The remaining notes are on the crystal's structure and ground state.", "The ground state's moments on plutonium are the spins alone, without the orbital moments that spin–orbit coupling brings. The real moments on plutonium, and their order, may be quite different, or they may vanish."]}, "run_times": {"this_property": ["HSE06 single point with band energies (16 atoms, 18 k-points, bands at 7 k-points, spin-polarised): 35 min on 16 vCPUs (Intel Xeon).", "PBEsol+U single point, 2 runs (16 atoms, 8 k-points, spin-polarised): 14 to 38 s each on 4 vCPUs.", "PBEsol+U search for the lowest filling of the orbitals (16 atoms, 8 k-points, spin-polarised, light settings): 4.0 min on 4 vCPUs (Intel Xeon).", "HSE06 single point with band energies, with its SCF unconverged, 2 runs (16 atoms, 18 k-points, bands at 7 k-points, spin-polarised): 95 s to 4.1 min each on 16 vCPUs (Intel Xeon).", "r²SCAN+rVV10 single point with independent-particle optics, 2 runs (16 atoms, 96 k-points, spin-polarised): 2.2 min (1 k-point for the optics, 50 empty bands) and 24 min (110 empty bands, k·p interpolation between the k-points) on 16 vCPUs.", "Together these used 18 vCPU-hours."]}}